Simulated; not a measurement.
{"formula": "LaPd6Au5", "space_group": "Immm", "property": "electric field gradients and quadrupole couplings", "method": {"name": "r²SCAN", "program": "our DFT code", "known_error": "These runs use's own PAW data, which differ from the ground state's."}, "notes": ["The gradients are for atoms at rest. Vzz is the tensor's principal value of largest size. A coupling is the size of eQVzz/h, for the isotope's tabulated quadrupole moment Q (Stone, IAEA, INDC(NDS)-0833, 2021). A site's number counts its element's sites in the structure's order.", "Spin–orbit coupling is left out, which can move the gradients at and beside Au. In our tests it moved some heavy elements' by next to nothing, and Bi's in Bi₂Se₃ by over half."], "caution": "Some of these results are doubtful; see the notes after them.", "values": {"sites": {"La": {"Vzz_1e21_V_per_m2": 7.43, "asymmetry": 0.5, "isotope": "139La", "quadrupole_coupling_size_MHz": 37.0, "highest_NQR_line_MHz": 7.72}, "Pd1": {"Vzz_1e21_V_per_m2": -5.29, "asymmetry": 0.45, "isotope": "105Pd", "quadrupole_coupling_size_MHz": 84.4, "highest_NQR_line_MHz": 24.4}, "Pd2": {"Vzz_1e21_V_per_m2": 6.41, "asymmetry": 0.04, "isotope": "105Pd", "quadrupole_coupling_size_MHz": 102, "highest_NQR_line_MHz": 30.7}, "Au1": {"Vzz_1e21_V_per_m2": 1.84, "asymmetry": 0.53, "Vzz_axis": "along b", "isotope": "197Au", "quadrupole_coupling_size_MHz": 24.3, "highest_NQR_line_MHz": 12.7}, "Au2": {"Vzz_1e21_V_per_m2": -1.84, "asymmetry": 0.61, "Vzz_axis": "along b", "isotope": "197Au", "quadrupole_coupling_size_MHz": 24.3, "highest_NQR_line_MHz": 12.9}, "Au3": {"Vzz_1e21_V_per_m2": -11.0, "asymmetry": 0.02, "Vzz_axis": "along b", "isotope": "197Au", "quadrupole_coupling_size_MHz": 146, "highest_NQR_line_MHz": 73.0}}}, "structure": {"cell": {"a": 4.346, "b": 7.417, "c": 12.872}, "sites": [["La", "2a", 0, 0, 0], ["Pd", "4h", 0, 0.2331, 0.5], ["Pd", "8l", 0, 0.258, 0.1696], ["Au", "2d", 0.5, 0, 0.5], ["Au", "4i", 0, 0, 0.3294], ["Au", "4j", 0.5, 0, 0.1667]], "relaxed_in": "r²SCAN", "starting_structure": "a calculated one from the Alexandria database"}, "ground_state": {"method": "r²SCAN", "program": "our DFT code", "energy_above_hull_meV_per_atom": 36, "magnetic_order": "none"}, "notes_on_the_results": {"notes": ["At Au1, a coarser mesh of k-points changes the gradient by 14%.", "By Löwdin's projections in our DFT code, Au1's d orbitals hold 9.76 electrons, and dxy + dx²−y² − (dxz + dyz)/2 − dz² is +0.03, with z along the axis of Vzz; Au2's d orbitals hold 9.74 electrons, and dxy + dx²−y² − (dxz + dyz)/2 − dz² is +0.01, with z along the axis of Vzz; Au3's d orbitals hold 9.69 electrons, and dxy + dx²−y² − (dxz + dyz)/2 − dz² is −0.03, with z along the axis of Vzz. These counts move charge from anions to cations, so they compare only between sites with like neighbours, and to about 0.03 electron. A positive imbalance makes Vzz more positive, but uneven p orbitals, which aren't counted, often outweigh it.", "The gradient at Pd1 and Pd2 is what is left of large parts that cancel. In our repeats of gradients over 0.3 × 10²¹ V/m² that passed our other checks, our DFT code's and VASP's sizes differed by over a quarter at 3 of 36 sites of Pd.", "The gradient at Au1, Au2 and Au3 is less sure than the known error says. Those of linear gold(I) were 11 to 38% too small, and those of square-planar gold(III) up to 1.9 mm/s off, most of all where the measured one is near zero.", "At La, Pd1 and Pd2, a coarser mesh of k-points may change the gradient by up to a quarter, or by 0.04 × 10²¹ V/m² where it is small."]}, "run_times": {"this_property": ["Our DFT code, r²SCAN single point with electric field gradients (12 atoms, 960 k-points): 1.8 min on 4 vCPUs (Intel Xeon).", "Our DFT code, r²SCAN single point with electric field gradients on a coarser k-mesh as a check (12 atoms, 480 k-points): 1.7 min on 4 vCPUs (Intel Xeon).", "Our DFT code, r²SCAN single point (12 atoms, 480 k-points): 15 s on 16 vCPUs (AMD EPYC).", "Together these used 18 vCPU-minutes."]}}